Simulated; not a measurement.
{"material": "amorphous SiO₂/largely crystalline HfO₂ with an oxide layer of 75% Ga and 25% Eu", "family": "dipole layers between amorphous silica and largely crystalline hafnia", "design": {"dopant": "Eu", "codopant": "Ga", "share": 75}, "added_cations_1e14_per_cm2": {"Eu": 1.81, "Ga": 5.44}, "method": "Learned potentials made this structure. NEP89 quenched the two films, and PET-MAD relaxed them, and then, with every mass set to 25 u, melted the middle of the stack at 5000 K, held it at 3200 K for 4.5 ps, cooled it to 1400 K in 9 ps and then to 100 K, and relaxed it. r²SCAN in VASP at 420 eV (PAW, Γ point, dipole correction) then relaxed it for up to 12 steps, towards 0.12 eV/Å. Atoms tagged 0 stayed where the potentials put them, and those tagged 2 moved as one body. A threshold shift is the vacuum step of a blank, which is the same stack with a layer of HfO₂, less this stack's. The learned potential is poor for open 4f shells, so it melted Y in place of Eu, and only the DFT relaxation tells the two apart. There Eu is trivalent, with its 4f electrons held in the core, so their levels are left out of the gap. Our DFT code has no PAW file of Eu, Gd or Yb with 4f in the core, so VASP calculated these cells. The undoped ones are our DFT code's.", "check_against_measurements": "This method missed its check: for six elements, differences between mean shifts were 0.32 V off, where 0.25 was allowed and predicting no change gives 0.44. That supports a large change's direction, and not its size. The other quantities are unchecked. No measured shift was compared for Eu. No measured shift was compared for Ga.", "limits": "There is no silicon channel, gate metal or fixed charge, and the layer was put at the interface by hand. The potentials have no explicit long-range electrostatics. PET-MAD's energies favour large dipoles more than r²SCAN's do, so it probably exaggerates differences between layers. The slab's free faces can set its gap. The melt's height is fixed by an assumed volume for each oxide, which the added thickness mostly repeats.", "note": "This is one small glass. Its step scatters from glass to glass by 0.6 to 1.2 V, depending on the layer, so only the mean of many is a prediction. A state's shares are of its weight inside VASP's PAW spheres, and another division would give other shares.", "zero_of_the_shifts": "The blank only adds HfO₂ to HfO₂, which should shift nothing, yet its vacuum step lies 0.26 ± 0.05 V from that of the stack with no layer, for an unknown cause. So the zero of these shifts is unsure by about that much, and those from the blank were mostly more negative than the measured ones. This layer's mean shift is negative from the blank and positive from the stack with no layer, so the calculation doesn't show which way it moves a threshold.", "threshold_shift_of_all_cells_V": {"mean": -0.096, "standard_error": 0.076, "cells": 128, "mean_from_the_stack_with_no_layer": 0.169}, "r2SCAN": {"vacuum_step_hafnia_less_silica_eV": -0.738, "slab_gap_eV": 3.8, "highest_filled_state_shares": {"O": 0.85, "Si": 0.0, "Hf": 0.01, "Eu": 0.09, "Ga": 0.05}, "lowest_empty_state_shares": {"O": 0.36, "Si": 0.13, "Hf": 0.32, "Eu": 0.03, "Ga": 0.17}, "threshold_shift_V": -1.168, "largest_force_left_eV_per_angstrom": 0.836, "dopants": {"Eu": {"effective_coordination_number": 4.73, "oxygen_bond_angstrom": 2.309, "share_of_its_oxygens_on_Si": 0.36, "share_of_its_oxygens_on_Hf": 0.64}, "Ga": {"effective_coordination_number": 4.14, "oxygen_bond_angstrom": 1.887, "share_of_its_oxygens_on_Si": 0.43, "share_of_its_oxygens_on_Hf": 0.61}}, "Si_O_Si_bridges": 42, "oxygens_on_one_Si": 12, "O_O_bonds": 0}, "structure_from_the_learned_potentials": {"cell_angstrom": [10.5, 10.5, 29.0], "elements": "O O O O O Si O Si O O O O Si O Si O Si O Si O O O O Si O Si Si Si O Si O O O Si O Si Si O Si Si O O Si O O Si O Si O O O O O O O Si Si O O O O Si O O O O O O Si O O Si O Hf O O O O Hf Hf O O Hf O O Hf O O Hf O Hf O O O O O Hf O Hf O O O O O O O Hf O O O Hf Hf Hf O O Hf O Hf Hf O O O Hf Hf Hf O O O O O O Hf Hf Hf O O Hf O O O O O O Hf Eu Ga O Ga Ga O O O O Ga O O O O Eu O Ga O Ga O", "tags": "00010111010101100110000000010110111000000010110111001100010111111011110112222121121122112121222212112222122121122112121222111122211211121111121211111111111111111111", "positions_angstrom": [[1.98, 3.914, 8.057], [7.871, 2.614, 8.175], [5.545, 5.747, 6.679], [5.815, 9.032, 10.611], [4.013, 0.08, 6.099], [2.661, 3.928, 14.692], [3.673, 5.67, 10.188], [2.352, 6.582, 10.287], [9.98, 6.447, 5.297], [5.358, 7.818, 16.262], [4.756, 4.007, 8.447], [7.208, 10.36, 14.033], [0.583, 4.335, 8.787], [7.455, 10.192, 9.03], [4.615, 9.765, 11.412], [0.914, 9.46, 9.037], [7.845, 2.907, 6.56], [1.111, 5.505, 9.923], [2.517, 9.632, 9.26], [8.814, 4.104, 6.039], [8.344, 1.584, 5.725], [6.611, 7.559, 8.356], [1.002, 4.284, 5.643], [5.262, 9.753, 6.715], [1.362, 9.98, 6.523], [8.335, 0.04, 6.247], [10.143, 5.045, 6.138], [0.028, 2.904, 13.303], [5.351, 8.254, 6.092], [5.401, 2.076, 11.276], [8.684, 1.504, 10.382], [2.798, 0.661, 8.351], [6.907, 5.223, 13.238], [7.543, 1.329, 9.248], [10.119, 1.426, 13.799], [9.176, 7.733, 5.936], [5.084, 4.227, 6.877], [10.095, 8.07, 7.232], [2.203, 3.553, 6.469], [0.196, 9.522, 7.588], [6.27, 3.27, 6.309], [4.989, 9.603, 8.302], [7.436, 2.255, 16.39], [9.394, 0.018, 7.502], [6.084, 1.653, 9.867], [4.656, 4.438, 10.0], [2.123, 1.965, 6.164], [3.066, 7.886, 13.086], [8.401, 5.876, 16.174], [6.07, 4.944, 10.668], [6.756, 10.362, 6.586], [8.835, 9.25, 5.318], [3.835, 6.981, 14.23], [4.895, 0.745, 12.06], [10.26, 2.956, 8.959], [2.582, 0.539, 6.751], [6.294, 7.138, 6.809], [3.216, 10.078, 10.635], [7.734, 7.048, 6.128], [1.593, 2.995, 13.851], [8.487, 4.084, 11.031], [7.048, 4.321, 11.808], [6.472, 2.848, 12.211], [2.272, 7.132, 11.86], [0.151, 2.829, 11.655], [10.331, 5.324, 7.74], [4.22, 3.106, 10.849], [2.726, 7.922, 9.352], [9.512, 2.879, 10.516], [3.414, 2.702, 15.53], [3.7, 4.014, 6.061], [6.312, 9.03, 9.093], [5.854, 1.89, 16.705], [1.866, 7.165, 22.175], [5.364, 0.482, 23.703], [0.116, 0.796, 21.876], [5.363, 3.289, 23.64], [1.999, 4.597, 19.153], [8.867, 1.915, 22.17], [1.878, 0.588, 18.2], [3.482, 6.931, 17.872], [1.864, 0.482, 23.698], [3.507, 3.296, 19.564], [7.963, 2.713, 17.862], [5.368, 8.542, 23.649], [5.367, 7.166, 22.179], [10.48, 7.214, 18.103], [1.821, 7.373, 20.061], [3.617, 9.831, 23.274], [6.944, 10.49, 18.186], [0.118, 9.833, 23.272], [4.481, 4.326, 18.134], [3.616, 0.797, 21.883], [8.866, 5.73, 23.7], [5.361, 5.729, 23.702], [7.12, 8.574, 21.697], [3.463, 8.459, 16.007], [0.116, 6.049, 21.88], [8.993, 0.794, 18.373], [5.32, 7.316, 19.839], [1.864, 5.729, 23.696], [3.616, 6.049, 21.88], [1.862, 3.289, 23.635], [7.115, 6.05, 21.887], [7.486, 3.218, 15.161], [3.609, 3.319, 21.685], [0.113, 4.578, 23.265], [10.474, 9.854, 17.868], [0.116, 8.569, 21.694], [9.044, 4.67, 19.798], [0.216, 3.522, 19.39], [3.612, 4.579, 23.266], [5.365, 1.915, 22.174], [8.883, 2.085, 20.04], [7.241, 7.645, 17.966], [7.117, 9.832, 23.278], [5.538, 2.349, 19.937], [1.865, 1.914, 22.167], [7.046, 8.808, 19.582], [1.869, 8.54, 23.644], [8.865, 3.291, 23.639], [0.111, 3.32, 21.682], [1.554, 5.962, 17.477], [5.483, 6.363, 17.707], [0.063, 8.58, 19.599], [8.855, 9.874, 19.793], [7.114, 3.323, 21.687], [7.116, 0.8, 21.889], [8.868, 8.541, 23.652], [2.1, 4.957, 15.795], [3.354, 9.523, 17.784], [7.114, 4.58, 23.271], [7.384, 3.56, 19.639], [3.508, 8.463, 19.518], [8.795, 7.375, 20.051], [8.871, 0.483, 23.7], [8.782, 6.066, 18.149], [1.847, 2.163, 20.032], [1.568, 7.688, 16.255], [6.889, 5.156, 18.582], [1.784, 9.87, 19.749], [3.625, 8.573, 21.693], [10.428, 4.728, 17.729], [8.867, 7.168, 22.18], [6.49, 9.718, 15.856], [0.428, 9.132, 16.127], [5.143, 9.858, 19.787], [5.079, 5.542, 14.162], [5.319, 0.856, 18.715], [2.285, 8.98, 13.998], [9.704, 4.194, 13.763], [8.373, 0.911, 16.246], [4.357, 8.696, 12.54], [8.309, 4.793, 14.769], [5.412, 5.085, 15.918], [4.387, 10.145, 15.317], [3.768, 4.411, 13.613], [3.653, 1.674, 18.274], [2.761, 0.714, 14.44], [1.666, 0.121, 16.128], [4.77, 3.409, 16.558], [0.228, 1.914, 18.11], [8.906, 0.233, 14.388], [9.541, 9.167, 15.048]]}, "structure_after_r2SCAN": {"cell_angstrom": [10.5, 10.5, 29.0], "elements": "O O O O O Si O Si O O O O Si O Si O Si O Si O O O O Si O Si Si Si O Si O O O Si O Si Si O Si Si O O Si O O Si O Si O O O O O O O Si Si O O O O Si O O O O O O Si O O Si O Hf O O O O Hf Hf O O Hf O O Hf O O Hf O Hf O O O O O Hf O Hf O O O O O O O Hf O O O Hf Hf Hf O O Hf O Hf Hf O O O Hf Hf Hf O O O O O O Hf Hf Hf O O Hf O O O O O O Hf Eu Ga O Ga Ga O O O O Ga O O O O Eu O Ga O Ga O", "tags": "00010111010101100110000000010110111000000010110111001100010111111011110112222121121122112121222212112222122121122112121222111122211211121111121211111111111111111111", "positions_angstrom": [[1.98, 3.914, 8.057], [7.871, 2.614, 8.175], [5.545, 5.747, 6.679], [5.742, 8.905, 10.622], [4.013, 0.08, 6.099], [2.896, 3.274, 14.61], [3.75, 5.66, 10.135], [2.398, 6.54, 10.151], [9.98, 6.447, 5.297], [5.665, 6.541, 15.694], [4.756, 4.007, 8.447], [7.531, 9.379, 13.715], [0.583, 4.335, 8.787], [7.447, 10.132, 9.039], [4.566, 9.695, 11.386], [0.914, 9.46, 9.037], [7.845, 2.907, 6.56], [1.142, 5.487, 9.876], [2.522, 9.612, 9.213], [8.814, 4.104, 6.039], [8.344, 1.584, 5.725], [6.611, 7.559, 8.356], [1.002, 4.284, 5.643], [5.262, 9.753, 6.715], [1.362, 9.98, 6.523], [8.335, 0.04, 6.247], [10.143, 5.045, 6.138], [0.237, 2.304, 13.209], [5.351, 8.254, 6.092], [5.393, 1.983, 11.224], [8.69, 1.412, 10.328], [2.798, 0.661, 8.351], [7.107, 4.841, 13.284], [7.532, 1.286, 9.223], [10.298, 0.779, 13.52], [9.176, 7.733, 5.936], [5.084, 4.227, 6.877], [10.095, 8.07, 7.232], [2.203, 3.553, 6.469], [0.196, 9.522, 7.588], [6.27, 3.27, 6.309], [4.989, 9.603, 8.302], [7.624, 1.325, 16.127], [9.394, 0.018, 7.502], [6.04, 1.561, 9.792], [4.712, 4.395, 10.013], [2.123, 1.965, 6.164], [3.115, 7.517, 12.981], [8.463, 5.024, 16.092], [6.15, 4.826, 10.699], [6.756, 10.362, 6.586], [8.835, 9.25, 5.318], [4.052, 6.509, 13.792], [4.911, 0.651, 12.04], [10.26, 2.956, 8.959], [2.582, 0.539, 6.751], [6.294, 7.138, 6.809], [3.206, 10.041, 10.586], [7.734, 7.048, 6.128], [1.789, 2.446, 13.732], [8.618, 3.948, 11.041], [7.164, 4.127, 11.78], [6.566, 2.646, 12.095], [2.252, 7.061, 11.698], [0.285, 2.486, 11.555], [10.331, 5.324, 7.74], [4.244, 3.055, 10.83], [2.751, 7.898, 9.226], [9.6, 2.726, 10.509], [3.647, 1.978, 15.352], [3.7, 4.014, 6.061], [6.291, 8.996, 9.112], [6.052, 0.986, 16.526], [2.093, 6.103, 21.872], [5.59, -0.58, 23.4], [0.342, -0.266, 21.574], [5.589, 2.228, 23.338], [2.235, 3.586, 18.992], [9.093, 0.853, 21.868], [2.081, -0.329, 18.008], [3.901, 6.099, 17.602], [2.09, -0.579, 23.395], [3.743, 2.291, 19.316], [8.203, 1.784, 17.582], [5.594, 7.481, 23.346], [5.594, 6.104, 21.877], [10.626, 6.334, 17.826], [2.062, 6.302, 19.624], [3.843, 8.769, 22.972], [7.212, 9.501, 17.876], [0.344, 8.771, 22.97], [4.74, 3.446, 18.038], [3.842, -0.265, 21.58], [9.093, 4.668, 23.398], [5.588, 4.667, 23.4], [7.346, 7.512, 21.395], [3.815, 7.477, 15.889], [0.342, 4.987, 21.578], [9.225, -0.166, 18.07], [5.57, 6.351, 19.654], [2.091, 4.667, 23.393], [3.842, 4.988, 21.578], [2.089, 2.228, 23.333], [7.342, 4.988, 21.585], [7.658, 2.298, 14.897], [3.836, 2.257, 21.383], [0.34, 3.517, 22.962], [10.743, 8.964, 17.609], [0.342, 7.508, 21.392], [9.259, 3.618, 19.604], [0.448, 2.541, 19.167], [3.838, 3.517, 22.964], [5.591, 0.853, 21.871], [9.07, 1.05, 19.76], [7.364, 6.77, 17.692], [7.344, 8.77, 22.976], [5.759, 1.318, 19.64], [2.091, 0.852, 21.864], [7.25, 7.88, 19.336], [2.096, 7.479, 23.341], [9.091, 2.229, 23.336], [0.337, 2.258, 21.379], [1.798, 5.165, 17.511], [5.828, 5.351, 17.486], [0.28, 7.669, 19.301], [9.081, 8.884, 19.49], [7.34, 2.262, 21.385], [7.342, -0.262, 21.586], [9.094, 7.48, 23.35], [2.402, 4.213, 15.823], [3.663, 8.654, 17.584], [7.34, 3.518, 22.969], [7.592, 2.519, 19.375], [3.782, 7.518, 19.261], [9.006, 6.373, 19.769], [9.097, -0.578, 23.397], [9.048, 5.082, 18.058], [2.082, 1.119, 19.758], [1.898, 6.886, 16.243], [7.151, 4.214, 18.47], [2.023, 8.839, 19.503], [3.851, 7.511, 21.39], [10.69, 3.873, 17.606], [9.094, 6.107, 21.878], [7.092, 8.436, 15.563], [0.859, 8.359, 15.748], [5.401, 8.91, 19.502], [5.304, 5.088, 14.275], [5.528, -0.143, 18.292], [2.32, 8.279, 14.148], [9.88, 3.533, 13.767], [8.586, 0.009, 15.958], [4.107, 8.776, 12.595], [8.376, 3.964, 14.672], [5.758, 4.085, 15.82], [4.863, 9.098, 15.302], [4.025, 3.9, 13.649], [3.857, 0.77, 17.958], [3.377, -0.08, 14.416], [1.952, -0.553, 15.978], [4.996, 2.522, 16.442], [0.43, 0.995, 17.879], [9.183, -0.522, 14.101], [9.825, 8.406, 14.842]]}, "run_times": ["melt and quench of 2 cells with the learned potential PET-MAD, 64 runs (164 atoms): 3,142 to 5,667 s each on 4 vCPUs (AMD EPYC).", "r²SCAN relaxation in VASP, 128 runs (164 atoms): 1,102 to 7,473 s each on 16 vCPUs (AMD EPYC, Intel Xeon).", "HSE06 single point in VASP, 4 runs (164 atoms): 1,458 to 1,995 s each on 16 vCPUs (AMD EPYC, Intel Xeon)."]}